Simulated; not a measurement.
{"formula": "AgBO2", "space_group": "C2/c", "property": "dielectric response", "method": {"name": "r²SCAN perturbation theory for the field, and r²SCAN+rVV10 finite displacements for the vibrations, at 0 K", "program": "dft", "known_error": "In our tests against measurements, in r²SCAN, electronic permittivities under 5, in transition metals' compounds, were typically 10% off (4 crystals), and static ones under 20 were 4% off (85, mostly measured at room temperature)."}, "notes": ["The indices and the reflectance, at normal incidence, hold well below the gap and above the vibrations, and the polarisability is by Clausius and Mossotti's relation. A single permittivity is a mean over directions, and the single index and the reflectance follow from the mean electronic permittivity. The principal indices are listed lowest first, and the birefringence is their spread.", "Tensors have x along a and y in the plane of a and b, and a Born tensor is that of the atom at its site's listed position, with a row for each direction of the field.", "The listed frequencies are harmonic, at Γ and transverse, with each degenerate set given once. Stability away from Γ wasn't calculated.", "The remaining notes are on the crystal's structure and ground state.", "r²SCAN+rVV10 puts Cu's and Ag's filled d levels too high, so such a compound's gap is typically 0.8 to 1.5 eV too narrow, and can close."], "caution": "The crystal's structure or ground state is in some doubt; see the notes after the results.", "structure": {"cell": {"a": 6.25, "b": 8.13, "c": 4.022, "beta": 110.76}, "sites": [["Ag", "4e", 0, 0.1245, 0.25], ["B", "4e", 0, 0.5022, 0.25], ["O", "8f", 0.1294, 0.4054, 0.5698]], "relaxed_in": "r²SCAN+rVV10", "starting_structure": "a calculated one from the Alexandria database"}, "values": {"static_permittivity": 6.93, "electronic_permittivity": 3.59, "ionic_permittivity": 3.34, "refractive_index": 1.89, "principal_refractive_indices": [1.852, 1.899, 1.929], "birefringence": 0.077, "reflectance_below_the_gap": 0.095, "electronic_polarisability_Å3_per_formula_unit": 5.28, "static_permittivity_tensor": [[5.41, 0, -0.71], [0, 7.84, 0], [-0.71, 0, 7.53]], "electronic_permittivity_tensor": [[3.62, 0, 0.04], [0, 3.43, 0], [0.04, 0, 3.7]], "born_charges_e": [{"site": "Ag", "mean": 1.24, "tensor": [[1.52, 0, 0.31], [0, 1.23, 0], [0.43, 0, 0.97]]}, {"site": "B", "mean": 2.2, "tensor": [[2.09, 0, -0.43], [0, 1.58, 0], [-0.54, 0, 2.93]]}, {"site": "O", "mean": -1.72, "tensor": [[-1.81, 0.56, 0.06], [0.22, -1.4, -0.03], [0.05, 0.03, -1.95]]}], "infrared_active_frequencies_cm-1": [89, 129, 335, 455, 522, 769, 842, 1011, 1064], "permittivity_that_each_adds": [0.68, 1.32, 0.3, 0.01, 0.0, 0.0, 0.67, 0.15, 0.21], "other_optical_frequencies_cm-1": [93, 101, 120, 239, 429, 502, 540, 707, 738, 865, 917, 1240], "highest_polar_longitudinal_frequency_cm-1": 1157}, "ground_state": {"method": "r²SCAN+rVV10", "program": "dft", "energy_above_hull_meV_per_atom": 87, "magnetic_order": "none"}, "notes_on_the_results": {"notes": ["Of the 3.34 that the ions add to the mean permittivity, 1.32 comes from the vibration at 129 cm⁻¹ (kinetic energy 57% O, 28% Ag and 15% B), 0.68 from that at 89 cm⁻¹ (52% O, 28% Ag and 19% B) and 0.67 from that at 842 cm⁻¹ (73% B and 26% O). The polar vibrations' mean frequency, weighted by what each adds and taken over inverse squares, is 141 cm⁻¹.", "The lowest optical vibration's kinetic energy is 52% O, 28% Ag and 19% B, and the highest one's 94% B.", "The structure's symmetry forbids piezoelectricity.", "The remaining notes are on the crystal's structure and ground state.", "Another structure of this formula, one from the Materials Project in space group Pbcn, lies 85 meV per atom below the crystal."]}, "run_times": {"this_property": ["r²SCAN+rVV10 finite-difference Γ-point phonons with their ground state (8 atoms, 175 k-points): 43 s on 16 vCPUs (Intel Xeon).", "r²SCAN DFPT permittivity and Born charges with their ground state (8 atoms, 175 k-points, further k-points of its own for the field's response): 34 s on 16 vCPUs (Intel Xeon).", "Together these used 21 vCPU-minutes."]}}